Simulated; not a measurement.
{"series": "The cleavage of MnP-type PtGe", "what_changes": "the plane", "about": "These values are gathered from the members' own records, and the series may have further members that aren't given here. A pair of members is compared in the methods that have both. The methods disagree on it if two put it in opposite orders, each by more than any stated margin, and it's otherwise too close to tell if one is within that margin. Signs are counted likewise. A percentage is null where the mean size is within the margin. Agreement between methods doesn't show that they're right.", "quantities": [{"quantity": "the lowest relaxed work of separation, in J/m²", "methods_and_checks": ["The work of separation is the energy to part the crystal at a cut, per unit area, and so is the sum of the two new faces' energies. The rigid one moves the two sides apart with no atom relaxed, and the traction is its slope with the opening. r²SCAN relaxed a member in VASP 6.6.1 (a patched build), and any other functional is a single point on its structures, strained to its own lattice but for HSE06 and r²SCAN+rVV10. The main method missed its check against published measurements, most of them taken from abstracts or at second hand: Griffith's toughness was off by 64% (1.3 MPa√m) at the median of 12 measured planes of metallic crystals, and too low in 9, as plastic flow adds to the real one, and the order was right in 60% of the pairs whose measurements differ by over 30%. The plane of lowest toughness was one that is seen to cleave most readily in 36 of 47 crystals."], "members": [{"member": "(0 0 1)", "r2SCAN": 2.22, "PBEsol": 2.51, "RPBE": 1.579, "r2SCAN+rVV10": 2.84}, {"member": "(1 0 0)", "note": "Even in the plane's own cell, the clean faces are a reconstruction that the search found, and which may need heat to form. Relaxed as they were cut, their work without spin is 0.28 J/m², or 11%, higher. ", "r2SCAN": 2.4, "PBEsol": 2.73, "RPBE": 1.713, "r2SCAN+rVV10": 2.98}, {"member": "(1 0 1)", "r2SCAN": 2.29, "PBEsol": 2.47, "RPBE": 1.659, "r2SCAN+rVV10": 2.87}], "agreement": {"margin": 0.03, "all methods": {"on_each_member's_sign": {"agree": 3, "disagree": 0}, "on_each_pair's_order": {"agree": 2, "disagree": 1}}, "PBEsol against r2SCAN": {"on_each_member's_sign": {"agree": 3, "disagree": 0}, "on_each_pair's_order": {"agree": 2, "disagree": 1}, "mean_difference": 0.267, "mean_absolute_difference_as_percent_of_the_mean_size": 11.6, "mean_absolute_difference_in_changes_between_members_as_percent_of_their_mean_size": 83.3}, "RPBE against r2SCAN": {"on_each_member's_sign": {"agree": 3, "disagree": 0}, "on_each_pair's_order": {"agree": 3, "disagree": 0}, "mean_difference": -0.653, "mean_absolute_difference_as_percent_of_the_mean_size": 28.4, "mean_absolute_difference_in_changes_between_members_as_percent_of_their_mean_size": 31.1}, "r2SCAN+rVV10 against r2SCAN": {"on_each_member's_sign": {"agree": 3, "disagree": 0}, "on_each_pair's_order": {"agree": 2, "disagree": 0, "too_close_to_tell": 1}, "mean_difference": 0.593, "mean_absolute_difference_as_percent_of_the_mean_size": 25.8, "mean_absolute_difference_in_changes_between_members_as_percent_of_their_mean_size": 22.2}}}, {"quantity": "the rigid work of separation, in J/m²", "methods_and_checks": ["The work of separation is the energy to part the crystal at a cut, per unit area, and so is the sum of the two new faces' energies. The rigid one moves the two sides apart with no atom relaxed, and the traction is its slope with the opening. r²SCAN relaxed a member in VASP 6.6.1 (a patched build), and any other functional is a single point on its structures, strained to its own lattice but for HSE06 and r²SCAN+rVV10. The main method missed its check against published measurements, most of them taken from abstracts or at second hand: Griffith's toughness was off by 64% (1.3 MPa√m) at the median of 12 measured planes of metallic crystals, and too low in 9, as plastic flow adds to the real one, and the order was right in 60% of the pairs whose measurements differ by over 30%. The plane of lowest toughness was one that is seen to cleave most readily in 36 of 47 crystals."], "members": [{"member": "(0 0 1)", "r2SCAN": 2.91, "PBEsol": 3.05, "RPBE": 2.15, "r2SCAN+rVV10": 3.5}, {"member": "(1 0 0)", "note": "Even in the plane's own cell, the clean faces are a reconstruction that the search found, and which may need heat to form. Relaxed as they were cut, their work without spin is 0.28 J/m², or 11%, higher. ", "r2SCAN": 3.17, "PBEsol": 3.34, "RPBE": 2.36, "r2SCAN+rVV10": 3.77}, {"member": "(1 0 1)", "r2SCAN": 2.59, "PBEsol": 2.75, "RPBE": 1.896, "r2SCAN+rVV10": 3.17}], "agreement": {"margin": 0.03, "all methods": {"on_each_member's_sign": {"agree": 3, "disagree": 0}, "on_each_pair's_order": {"agree": 3, "disagree": 0}}, "PBEsol against r2SCAN": {"on_each_member's_sign": {"agree": 3, "disagree": 0}, "on_each_pair's_order": {"agree": 3, "disagree": 0}, "mean_difference": 0.157, "mean_absolute_difference_as_percent_of_the_mean_size": 5.4, "mean_absolute_difference_in_changes_between_members_as_percent_of_their_mean_size": 5.2}, "RPBE against r2SCAN": {"on_each_member's_sign": {"agree": 3, "disagree": 0}, "on_each_pair's_order": {"agree": 3, "disagree": 0}, "mean_difference": -0.755, "mean_absolute_difference_as_percent_of_the_mean_size": 26.1, "mean_absolute_difference_in_changes_between_members_as_percent_of_their_mean_size": 20.0}, "r2SCAN+rVV10 against r2SCAN": {"on_each_member's_sign": {"agree": 3, "disagree": 0}, "on_each_pair's_order": {"agree": 3, "disagree": 0}, "mean_difference": 0.59, "mean_absolute_difference_as_percent_of_the_mean_size": 20.4, "mean_absolute_difference_in_changes_between_members_as_percent_of_their_mean_size": 3.4}}}, {"quantity": "the peak of the rigid traction, in GPa", "methods_and_checks": ["The work of separation is the energy to part the crystal at a cut, per unit area, and so is the sum of the two new faces' energies. The rigid one moves the two sides apart with no atom relaxed, and the traction is its slope with the opening. r²SCAN relaxed a member in VASP 6.6.1 (a patched build), and any other functional is a single point on its structures, strained to its own lattice but for HSE06 and r²SCAN+rVV10. The main method missed its check against published measurements, most of them taken from abstracts or at second hand: Griffith's toughness was off by 64% (1.3 MPa√m) at the median of 12 measured planes of metallic crystals, and too low in 9, as plastic flow adds to the real one, and the order was right in 60% of the pairs whose measurements differ by over 30%. The plane of lowest toughness was one that is seen to cleave most readily in 36 of 47 crystals."], "members": [{"member": "(0 0 1)", "r2SCAN": 20.8, "PBEsol": 21.5, "RPBE": 16.7, "r2SCAN+rVV10": 22.5}, {"member": "(1 0 0)", "note": "Even in the plane's own cell, the clean faces are a reconstruction that the search found, and which may need heat to form. Relaxed as they were cut, their work without spin is 0.28 J/m², or 11%, higher. ", "r2SCAN": 23.6, "PBEsol": 24.3, "RPBE": 18.8, "r2SCAN+rVV10": 25.2}, {"member": "(1 0 1)", "r2SCAN": 21.0, "PBEsol": 21.6, "RPBE": 16.8, "r2SCAN+rVV10": 22.7}], "agreement": {"margin": 0.3, "all methods": {"on_each_member's_sign": {"agree": 3, "disagree": 0}, "on_each_pair's_order": {"agree": 2, "disagree": 0, "too_close_to_tell": 1}}, "PBEsol against r2SCAN": {"on_each_member's_sign": {"agree": 3, "disagree": 0}, "on_each_pair's_order": {"agree": 2, "disagree": 0, "too_close_to_tell": 1}, "mean_difference": 0.667, "mean_absolute_difference_as_percent_of_the_mean_size": 3.1, "mean_absolute_difference_in_changes_between_members_as_percent_of_their_mean_size": 3.6}, "RPBE against r2SCAN": {"on_each_member's_sign": {"agree": 3, "disagree": 0}, "on_each_pair's_order": {"agree": 2, "disagree": 0, "too_close_to_tell": 1}, "mean_difference": -4.37, "mean_absolute_difference_as_percent_of_the_mean_size": 20.0, "mean_absolute_difference_in_changes_between_members_as_percent_of_their_mean_size": 25.0}, "r2SCAN+rVV10 against r2SCAN": {"on_each_member's_sign": {"agree": 3, "disagree": 0}, "on_each_pair's_order": {"agree": 2, "disagree": 0, "too_close_to_tell": 1}, "mean_difference": 1.67, "mean_absolute_difference_as_percent_of_the_mean_size": 7.6, "mean_absolute_difference_in_changes_between_members_as_percent_of_their_mean_size": 3.6}}}, {"quantity": "Griffith's toughness at its least, in MPa√m", "methods_and_checks": ["The work of separation is the energy to part the crystal at a cut, per unit area, and so is the sum of the two new faces' energies. The rigid one moves the two sides apart with no atom relaxed, and the traction is its slope with the opening. r²SCAN relaxed a member in VASP 6.6.1 (a patched build), and any other functional is a single point on its structures, strained to its own lattice but for HSE06 and r²SCAN+rVV10. The main method missed its check against published measurements, most of them taken from abstracts or at second hand: Griffith's toughness was off by 64% (1.3 MPa√m) at the median of 12 measured planes of metallic crystals, and too low in 9, as plastic flow adds to the real one, and the order was right in 60% of the pairs whose measurements differ by over 30%. The plane of lowest toughness was one that is seen to cleave most readily in 36 of 47 crystals."], "members": [{"member": "(0 0 1)", "r2SCAN": 0.65}, {"member": "(1 0 0)", "note": "Even in the plane's own cell, the clean faces are a reconstruction that the search found, and which may need heat to form. Relaxed as they were cut, their work without spin is 0.28 J/m², or 11%, higher. ", "r2SCAN": 0.64}, {"member": "(1 0 1)", "r2SCAN": 0.67}]}]}